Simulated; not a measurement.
{"formula": "HTeO3", "space_group": "Pna2_1", "property": "point defect", "of": {"defect": "H vacancy", "site": ["H", "4a", 0.2495, 0.385, 0.1966]}, "method": {"name": "HSE06 supercell at one k-point, with the atoms held where r²SCAN+rVV10 left them after a search in PBEsol, and corrected for its size", "program": "VASP 6.6.1, with our DFT code for the band gap and the permittivities, and pydefect 0.10.1 for the correction", "known_error": "This sort of defect wasn't checked systematically, but donors' levels deeper than 0.1 eV were 0.3 eV from measured ones on average, and anion vacancies' 0.5 eV; it binds localised holes less deeply than our study in r²SCAN, by up to 2 eV in the widest gaps."}, "notes": ["VASP then ran HSE06 on four of the defect's structures and on the perfect cell, with the atoms held. Those are the states that were stable in r²SCAN or might become so, and the hybrid hasn't tested any other charge. The valence-band top is the perfect cell's highest level, moved by r²SCAN's step from its k-point to the true top, and the gap of 4.0 eV is HSE06's by our DFT code. These values leave out spin–orbit coupling, which hardly changes the ground state's gap.", "The remaining notes are on the crystal's structure and ground state.", "The gap in r²SCAN+rVV10 is typically 20 to 30% too narrow, by our tests."], "caution": "Some of these results are doubtful; see the notes after them.", "values": {"host_band_gap_eV": 3.96, "stable_charges": [1, 0, -1], "transition_levels": [{"charges": "+1/0", "above_valence_band_eV": 0.7, "below_conduction_band_eV": 3.27}, {"charges": "0/-1", "above_valence_band_eV": 0.8, "below_conduction_band_eV": 3.16}]}, "structure": {"cell": {"a": 12.017, "b": 8.018, "c": 4.726}, "sites": [["H", "4a", 0.2224, 0.1145, 0], ["H", "4a", 0.2495, 0.385, 0.1966], ["Te", "4a", 0.0603, 0.6404, 0.0437], ["Te", "4a", 0.1104, 0.0343, 0.4099], ["O", "4a", 0.0152, 0.9073, 0.6687], ["O", "4a", 0.0492, 0.546, 0.4057], ["O", "4a", 0.0762, 0.2349, 0.6123], ["O", "4a", 0.1484, 0.838, 0.2204], ["O", "4a", 0.209, 0.1693, 0.1837], ["O", "4a", 0.2323, 0.0048, 0.6764]], "relaxed_in": "r²SCAN+rVV10", "starting_structure": "a calculated one from the Materials Project"}, "ground_state": {"method": "r²SCAN+rVV10", "program": "our DFT code", "energy_above_hull_meV_per_atom": 0, "magnetic_order": "none"}, "notes_on_the_results": {"notes": ["From another starting structure this defect rearranged the whole cell, so a lower form exists, its energies are upper limits, and its levels may be wrong.", "Charges from +3 to −1 were calculated, in a supercell of 80 atoms whose images lie 9.3 Å apart. There, at one mean-value k-point, away from Γ, VASP relaxed nine defect structures with PBEsol, and then, with r²SCAN+rVV10, the best at each charge that the defect held. A relaxation stops, often at its first step in the second functional, once it is predicted to gain under 4 meV more in the first or 8 meV in the second, and that gain is counted. One that runs out of steps may have up to 50 meV left. The size correction (after Kumagai and Oba) uses a static permittivity of 9.2 to 14.8 by axis. Of two sites it is on the one that is lowest at a charge of +1, by 0.60 eV in PBEsol. Its other charges were started only there, and on another site its levels may differ.", "As the Fermi level rises through the gap, the defect's charge goes from +1 to 0, then −1. (+1/0) lies 0.70 eV above the valence-band top and 3.27 eV below the conduction-band bottom. (0/−1) lies 0.80 eV above the valence-band top and 3.16 eV below the conduction-band bottom.", "Counting from the valence-band top, the study from r²SCAN+rVV10's energies, in the same gap, has (+1/0) unsettled at 0.56 eV; (0/−1) at 1.00 eV. That study's energy at a charge of 0 isn't plain r²SCAN's, whose self-interaction tends to spread a carrier. The trapped hole's energy is taken from its orbital, as calculated in the same structure without that carrier.", "At a charge of +1, its nearest O (at first 0.99 Å away) moves about 0.25 Å outwards. At a charge of 0, with one unpaired electron and 71% of the atoms' spin on two O and one Te, its nearest O (at first 0.99 Å away) moves about 0.2 Å outwards. At a charge of −1, its nearest O (at first 0.99 Å away) moves about 0.2 Å outwards.", "With self-interaction taken out, the study in r²SCAN traps a hole 1.00 eV from the valence-band top, at a charge of 0. Methods can differ by half an eV or more on such a carrier, even on one structure.", "The charge 0 is stable by only 0.05 eV, which is within this method's error, so it may not be stable at all. In the study in r²SCAN, the last hole at a charge of +1 is bound hardly more deeply, if at all, than one that traps itself in the perfect crystal, which gains 0.42 eV with its self-interaction avoided. So it may belong or pass to the host, and that charge may not be stable. HSE06 often makes so wide a gap too narrow, by a few tenths of an eV or, in the widest, by over 2 eV, so levels may lie further from one edge or both than is given, and one just inside the true gap may be missed.", "The remark that a lower form exists rests on a run at a charge of −3, beyond the charges that were calculated here. So a further charge may be stable, but that doesn't show a lower form at any of these.", "The remaining notes are on the crystal's structure and ground state.", "Only estimates put some other structures of this formula higher, so one may still be lower. They rest partly on a stored DFT result in our DFT code's r²SCAN+D4, shifted by a fit to the scale of our DFT code's r²SCAN+rVV10, and partly on a structure that a learned potential relaxed, and DFT didn't."]}, "run_times": {"this_property": ["Our DFT code, r²SCAN single point (40 atoms, 24 k-points): 26 s on 4 vCPUs (AMD EPYC).", "Our DFT code, r²SCAN single point (40 atoms, 96 k-points): 20 s on 16 vCPUs (AMD EPYC).", "Our DFT code, r²SCAN single point with band energies, 4 runs (40 atoms): from 10 s (24 k-points, bands at 7 k-points) to 26 s (24 k-points, bands at 44 k-points) on 16 vCPUs, summing to 62 s.", "Our DFT code, HSE06 single point with band energies (40 atoms, 18 k-points, bands at 2 k-points): 4.5 min on 16 vCPUs (Intel Xeon).", "Our DFT code, r²SCAN DFPT Γ-point phonons, permittivity and Born charges with their ground state (40 atoms, 24 k-points, further k-points of its own for the field's response): 4.7 min on 16 vCPUs (Intel Xeon).", "pydefect, finite-size charge corrections, 22 runs: 2 to 6 s each on 4 vCPUs (AMD EPYC), summing to 65 s.", "Its runs, timed or not, include those on the perfect crystal, and the semilocal search for the defect's structures."]}}